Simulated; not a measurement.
{"defect": "a vacancy of O", "passivant": "2 F", "place": "1.3 Å into the amorphous InGaZnO₄ from interface 2, amorphous InGaZnO₄ over amorphous SiO₂", "stack": "amorphous SiO₂ on amorphous InGaZnO₄ (model 2)", "series": ["the passivants of one O vacancy (at O227, a vacancy of O) in a stack of amorphous SiO₂ on amorphous InGaZnO₄ (model 2), by the passivant"], "model": "The clean cell has 245 atoms and is 11.0 × 11.0 Å in the plane. It repeats 14 Å of amorphous InGaZnO₄ and 13 Å of amorphous SiO₂, with no vacuum. The periodic stack has 14 Å of amorphous InGaZnO₄ and 13 Å of amorphous SiO₂, with two abrupt interfaces and no hydrogen. Both glasses were melted and quenched together, with walls to keep their cations from mixing, on the learned potential NEP89, and then annealed on the learned potential PET-MAD, while a restraint kept the layers from polarising along the normal. This one was chosen from 8 that r²SCAN relaxed, by their energies, gaps, built-in fields and odd coordinations. r²SCAN aged it by keeping whichever of 280 local disturbances lowered it, and relaxed its atoms and its period at a fixed area. It is one model of many possible local structures.", "method": "Plane-wave PAW DFT in our DFT code, with waves that fade out about a cutoff of 510 eV and end at 561, the one k-point (¼, ¼, ¼) and 0.01 eV of Gaussian smearing. The meta-GGA r²SCAN and the screened hybrid HSE06 each relaxed all the atoms, at a fixed lattice. The learned potential PET-MAD, which knows no charge, relaxed 46 starts of the bare defect and 58 with the passivant, and proposed their forms. Rough neutral single points, and then the relaxed states' orbitals, suggested which charges could be stable with the Fermi level between about -0.7 and 4.2 eV on HSE06's scale below. No charge past ±4 was tried, nor past ±2 in a cell that differs from the clean one only by an O atom or an added H. r²SCAN relaxed the likeliest forms, and any that were built by rule, with the charge +2, +1 or 0 when bare and +4, +3, +2, +1 or 0 with the passivant. In each charge that the bare defect or the passivated one held, it also relaxed any new form among the lowest two that another learned potential found from those forms and 32 or more distortions. For the bare and the passivated defect that search had two rounds, whose starts and forms are counted together, repeats included. The second had more and other distortions, and handed up to twice as many forms to r²SCAN. HSE06 relaxed the lowest of them, and further starts. Each charge's lowest state was then solved again with a free spin and a search for lower electronic states. A charge counts only if it stays at the defect, and its periodic images are removed by this study's own solution of Komsa and Pasquarello's model for layered dielectrics. The single points are only of the charges that HSE06 holds. So small a cell can't show a shallow level. A layer's band edges are calculated apart, in the same functional on a k-mesh, and lined up by the potential at its inner atoms. They are the bulk material's, and lack a thin layer's confinement, though a monolayer's are those of the lone sheet. A crystal's have r²SCAN's shift from spin–orbit coupling, which nothing else has, and a glass's lie in the tails of its bands. No energy has vibrations or temperature.", "known_errors": "Against 10 measured activation energies of H₂'s reaction with dangling bonds and of the H's loss, with zero-point terms, HSE06 was 0.35 eV off on average (16% of their size). That missed our marks, but beat predicting no change between like cases. The others' mean misses were: HISS 0.36 eV (17%), r²SCAN 0.39 eV (18%). At the Si and Ge of a channel, its barriers counted from H₂ in the gas were on average 0.33 eV too low (21%), and its energies to free an H atom 0.48 eV too high (18%). Some of the measured barriers count from H₂ dissolved in the oxide, which could move that first error by 0.1 eV (6%) either way. Those are all in Si, SiGe, SiC or SiO₂, and no other material's, passivant's or step's energy was checked. r²SCAN's anharmonic X–H stretches were on average 2.6% from 12 measured ones, some of them on free surfaces. That failed our check, as it did no better between like cases than predicting no change. Against 10 measured levels of dangling bonds at Si and SiC under SiO₂, HSE06 was 0.58 eV off on average (28% of the gap). That failed our check, as it did no better between like cases than predicting no change. On Si its +1/0 levels were on average 0.31 eV too low (28%), and its 0/−1 levels 0.13 eV too high (12%). On SiC those of a C adatom over a second-layer C, which may not be the measured centre, were 2.01 eV too high (62%). Against 46 measured levels of main-group defects in bulk crystals, placed in the middle of such stacks' channels, HSE06 gave a value for 43, and was 0.13 eV off on average (7% of the gap). That missed our marks, but beat predicting no change between like cases. Against 24 measured levels of transition metals placed likewise, HSE06 was 0.18 eV off on average (13% of the gap). That passed our check. Against 9 measured levels in insulators, which are less surely assigned, HSE06 gave a value for 7, and was 0.54 eV off on average (8% of the insulator's calculated gap), mostly too low. That missed our marks, but beat predicting no change between like cases. Against 36 measured valence offsets at insulators, HSE06 was 0.73 eV off on average (36% of their size), mostly too low. That missed our marks, but beat predicting no change between like cases. HSE06's isotropic hyperfine couplings were a median of 22% from 9 measured ones. That missed our marks, but beat predicting no change between like cases. This stack's HSE06 barrier for holes from amorphous InGaZnO₄ into amorphous SiO₂, as a mean over its interfaces, is 0.48 eV (30%) under one laboratory's measurement. A 4×4 k-mesh moved r²SCAN's formation energies of seven defects by up to 0.03 eV (about 1%) in a stack on Si that is 12 Å wide, and a Si vacancy's by 0.18 eV (about 5%) in one of 11 Å. The search for forms had one round unless the method says two, and it can miss a lower one, above all in a glass. After one round, a harder search put some charge over 0.1 eV lower in r²SCAN in 18 of 70 random defects, by 0.55 eV on average (19% of those formation energies) and up to 1.3. After two, a third round did so in 8 of 50 others, by 0.47 eV on average (23% of those formation energies) and up to 1.0. A state with fewer than two unpaired electrons had our DFT code's light search for lower electronic states, and its standard one lowered none of 180 such states. In 139 defects, VASP's r²SCAN levels on the same structures differed by 0.02 eV on average (0.8% of the first layer's HSE06 gap). In 73 cases drawn at random, a wider search from another seed found a passivated form over 0.1 eV lower in r²SCAN for 21, by up to 3.44 eV (74% of its binding energy). In 69 cases, VASP's r²SCAN binding energy on the same structures differed by 0.03 eV on average (0.5%).", "notes": ["The lone interstitial: In HSE06's charge −1 it brings the new bonds In23–F246, In24–O212, In29–O98, In30–F246 and Zn59–O77. Charge +2 and +1 is lower in part of the gap, with holes in a new bond between two of the stack's anions beside the F. At the valence edge only the ion is used, since such a glass can trap holes in that way by itself.", "Bare: No vacancy was annealed. An ionic glass can close up around an ionised one, so charge +2 may reach lower forms, which would raise its levels. In two bulk cells of amorphous IGZO, anneals gained 0.5 to 0.9 eV, though much of that may have been the glass's own ageing.", "Bare: A level within about 1 eV of an edge of amorphous InGaZnO₄ may be that of a carrier which the glass traps by itself, beside the defect.", "Bare: At a level outside the gap of amorphous InGaZnO₄, one of the two charges would in time give its carrier to those bands. It stays at the defect here, since this thin cell's gap is wider or its own atoms hold it.", "With the passivant: Other charges were tried only in r²SCAN, which gave none that HSE06 took up. This cell can't show a shallow level.", "The interstitial F that some binding energies count from isn't at the named place in every charge. In HSE06 its charge −1 lies 4.6 Å into the amorphous InGaZnO₄."], "conventions": "Edges, levels and orbitals count from each functional's own valence edge of amorphous InGaZnO₄, where that layer comes nearest to the bare defect, though a lone interstitial inside that layer counts from the edge at its own place. A built-in field makes that edge vary with depth, which moves any energy that changes the charge. A binding energy is what it takes to remove the passivant, and a reaction energy is negative where passivation gives energy off. An energy at an edge or at mid-gap has the Fermi level there in amorphous InGaZnO₄, and each defect in its lowest held charge. Atoms keep their numbers in the clean stack, added ones follow those, and z runs across the layers. Each near atom is at its periodic image nearest the defect, so a bond may cross the cell's edge. An IAO charge is an atom's charge in our DFT code's intrinsic atomic orbitals.", "band_edges_eV": {"HSE06": {"amorphous InGaZnO₄": {"valence": 0.0, "conduction": 2.62}, "amorphous SiO₂": {"valence": -0.73, "conduction": 6.74}}, "HISS": {"amorphous InGaZnO₄": {"valence": 0.0, "conduction": 3.55}, "amorphous SiO₂": {"valence": -0.88, "conduction": 7.67}}, "TASK": {"amorphous InGaZnO₄": {"valence": 0.0, "conduction": 2.47}, "amorphous SiO₂": {"valence": -0.94, "conduction": 7.56}}, "r²SCAN": {"amorphous InGaZnO₄": {"valence": 0.0, "conduction": 1.51}, "amorphous SiO₂": {"valence": -0.71, "conduction": 5.66}}}, "binding_energy_eV": {"against 2 free F atoms": {"with both in charge 0": {"HSE06": 9.5, "HISS": 9.94, "r²SCAN": 10.16}, "at the valence edge": {"HSE06": 4.01, "HISS": 3.29, "r²SCAN": 6.52}, "at mid-gap": {"HSE06": 6.64, "HISS": 6.84, "r²SCAN": 8.03}, "at the conduction edge": {"HSE06": 9.26, "HISS": 9.94, "r²SCAN": 9.54}}, "against 2 separate atoms of interstitial F, as found at one place 7.0 Å into the amorphous InGaZnO₄": {"at the valence edge, with that as the fluoride ion": {"HSE06": 2.5, "r²SCAN": 2.54}, "at mid-gap, with that as the fluoride ion": {"HSE06": 2.5, "r²SCAN": 2.54}, "at the conduction edge, with that as the fluoride ion": {"HSE06": 2.5, "r²SCAN": 2.54}}}, "reaction_energy_at_mid-gap_eV": {"exchanging atoms with F₂ molecules": {"HSE06": -5.08, "HISS": -5.54, "r²SCAN": -6.31}, "from 2 HF, giving off H₂": {"HSE06": 0.73, "HISS": 0.54, "r²SCAN": -0.68}}, "effect on the gap of amorphous InGaZnO₄": {"bare, it has the charge +2 across the gap, as a fixed charge or an ionised donor; with the passivant, it is neutral across the gap": ["HSE06", "r²SCAN"], "bare, it has a deep level in the gap; with the passivant, it is neutral across the gap": ["HISS"]}, "lowest_held_charges_as_the_Fermi_level_rises_through_that_gap": {"bare": {"HSE06": ["+2"], "HISS": ["+2", "0"], "TASK": ["+2", "0"], "r²SCAN": ["+2"]}, "passivated": {"HSE06": ["0"], "HISS": ["0"], "r²SCAN": ["0"]}}, "charge_transition_levels_eV": {"bare": {"+2/0": {"HSE06": 2.74, "HISS": 3.33, "TASK": 1.97, "r²SCAN": 1.82}}, "passivated": "No deep level was found."}, "agreement_of_the_functionals": {"spread_of_the_binding_energy_at_mid-gap": "1.39 eV, or 21% of HSE06's binding energy", "all_give_the_reaction_with_the_elements_one_sign": true, "all_give_one_effect_on_the_gap": false}, "bare_at_mid-gap_in_HSE06": [{"charge": "+2", "net_spin_moment_mu_B": 0, "atoms": [{"atom": "Zn53", "bonds_angstrom": {"O68": 1.96, "O135": 1.979, "O139": 2.038, "O92": 2.053}, "bond_angles_degrees": [90.2, 95.9, 101.1, 116.2, 124.2, 126.3], "iao_charge": 1.51, "iao_charge_in_the_clean_stack": 1.53}, {"atom": "In35", "bonds_angstrom": {"O188": 2.036, "O225": 2.089, "O209": 2.146, "O94": 2.151, "O69": 2.261}, "iao_charge": 1.2, "iao_charge_in_the_clean_stack": 1.19}, {"atom": "In22", "bonds_angstrom": {"O206": 1.999, "O209": 2.109, "O81": 2.152, "O83": 2.184}, "bond_angles_degrees": [79.3, 91.5, 96.7, 103.1, 104.5, 165.4], "iao_charge": 1.28, "iao_charge_in_the_clean_stack": 1.26}, {"atom": "In39", "bonds_angstrom": {"O70": 2.035, "O236": 2.098, "O84": 2.187, "O231": 2.197, "O101": 2.244}, "iao_charge": 1.25, "iao_charge_in_the_clean_stack": 1.23}, {"atom": "O68", "bonds_angstrom": {"Ga2": 1.922, "Zn53": 1.96, "In31": 2.145}, "bond_angles_degrees": [112.7, 112.8, 134.3], "iao_charge": -0.98, "iao_charge_in_the_clean_stack": -0.94}, {"atom": "O73", "bonds_angstrom": {"Ga2": 1.804, "In25": 2.053}, "bond_angles_degrees": [134.0], "iao_charge": -0.84, "iao_charge_in_the_clean_stack": -0.91}, {"atom": "Zn54", "bonds_angstrom": {"O188": 2.04, "O228": 2.046, "O236": 2.048, "O189": 2.055}, "bond_angles_degrees": [81.3, 92.2, 92.3, 103.5, 116.3, 151.4], "iao_charge": 1.49, "iao_charge_in_the_clean_stack": 1.49}, {"atom": "O209", "bonds_angstrom": {"Zn42": 1.973, "In22": 2.109, "In35": 2.146}, "bond_angles_degrees": [108.2, 117.6, 130.9], "iao_charge": -1.02, "iao_charge_in_the_clean_stack": -1.1}], "distances_across_the_defect_angstrom": {"Zn53–In22": 3.6, "In35–In22": 3.87, "Zn53–In35": 4.83}, "new_bonds_angstrom": {"In35–O69": 2.26, "Zn53–O92": 2.05, "Zn53–O139": 2.04}, "broken_bonds_angstrom": {"In39–O68": 2.99, "Zn53–O73": 3.37, "Zn54–O209": 2.41}, "largest_move_of_a_host_atom_angstrom": {"within 5 Å": 1.11, "beyond": 0.27}, "included_correction_for_periodic_images_eV": 0.25}], "passivated_in_HSE06": [{"charge": "0", "net_spin_moment_mu_B": 0, "atoms": [{"atom": "F246", "bonds_angstrom": {"Zn53": 2.052, "In22": 2.188}, "bond_angles_degrees": [107.5], "iao_charge": -0.6}, {"atom": "F247", "bonds_angstrom": {"Ga14": 1.945, "In35": 2.142}, "bond_angles_degrees": [144.1], "iao_charge": -0.52}, {"atom": "Zn53", "bonds_angstrom": {"O135": 1.977, "F246": 2.052, "O139": 2.074, "O92": 2.168, "O68": 2.271}, "iao_charge": 1.54, "iao_charge_in_the_clean_stack": 1.53}, {"atom": "In35", "bonds_angstrom": {"O188": 2.072, "F247": 2.142, "O209": 2.143, "O225": 2.163, "O94": 2.23}, "iao_charge": 1.25, "iao_charge_in_the_clean_stack": 1.19}, {"atom": "In22", "bonds_angstrom": {"O206": 2.04, "O209": 2.116, "O81": 2.175, "F246": 2.188, "O83": 2.27, "O92": 2.474}, "iao_charge": 1.3, "iao_charge_in_the_clean_stack": 1.26}, {"atom": "O73", "bonds_angstrom": {"Ga2": 1.837, "In25": 2.055, "In26": 2.258}, "bond_angles_degrees": [98.5, 101.5, 142.5], "iao_charge": -0.8, "iao_charge_in_the_clean_stack": -0.91}], "distances_across_the_defect_angstrom": {"Zn53–In22": 3.42, "In35–In22": 3.49, "Zn53–In35": 4.13}, "new_bonds_angstrom": {"Ga14–F247": 1.95, "In22–F246": 2.19, "In26–O73": 2.26, "In35–F247": 2.14, "Zn53–O92": 2.17, "Zn53–O139": 2.07, "Zn53–F246": 2.05}, "broken_bonds_angstrom": {"Zn53–O73": 2.95}, "largest_move_of_a_host_atom_angstrom": {"within 5 Å": 0.98, "beyond": 0.23}, "included_correction_for_periodic_images_eV": -0.01, "near_atoms_angstrom": {"F246": [-0.08, -0.36, -0.9], "F247": [0.36, 0.53, 1.55], "In35": [-1.36, 1.26, 0.5], "Zn53": [1.17, -1.89, -0.36], "In22": [1.12, 1.13, -1.95], "O209": [-0.24, 2.4, -0.92], "O81": [2.42, 1.23, -0.21], "O225": [-2.34, -0.39, 1.5], "O68": [-0.92, -2.72, -0.03], "Ga14": [2.3, 0.62, 1.64], "O135": [2.52, -1.17, 0.89], "Ga2": [-1.37, -2.09, 1.71], "O73": [0.31, -1.97, 2.46], "O92": [2.36, -1.0, -1.93], "O198": [-1.79, 0.19, -2.89], "O94": [-3.07, 1.38, -0.92], "O188": [-1.1, 3.01, 1.58], "In31": [-1.75, -2.48, -1.97], "O217": [-3.2, -1.16, -1.24], "O187": [1.98, 2.22, 2.69], "O206": [0.37, 1.12, -3.85], "O139": [1.77, -3.85, -0.04], "O239": [2.64, -0.11, 3.54], "O83": [2.57, 2.8, -2.44], "In26": [1.05, -4.04, 1.96], "In25": [1.27, -1.6, 4.24]}}], "higher_forms_with_the_passivant": {"charge 0": {"r²SCAN": [{"eV_higher": 0.28, "net_spin_moment_mu_B": 0, "new_bonds_angstrom": {"Ga2–F247": 1.97, "In22–F246": 2.17, "In26–O73": 2.26, "In35–O69": 2.44, "In35–F247": 2.24, "Zn47–O70": 2.27, "Zn53–O92": 2.03, "Zn53–O139": 2.03, "Zn53–F246": 2.07}, "broken_bonds_angstrom": {"Ga2–O84": 3.13, "Ga2–O231": 3.03, "In22–O92": 2.61, "In37–O139": 2.84, "Zn53–O68": 2.37, "Zn53–O73": 3.37}}]}}, "charges_tried_and_not_held_with_the_passivant": {"r²SCAN": {"+4": "a hole lay in the stack's own filled states, wholly or in part", "+3": "a hole lay in the stack's own filled states, wholly or in part", "+2": "a hole lay in the stack's own filled states, wholly or in part", "+1": "a hole lay in the stack's own filled states, wholly or in part"}}, "run_times": ["r²SCAN relaxation in our DFT code, 57 runs (244 to 246 atoms): 64 to 1,212 s each on 16 vCPUs (AMD EPYC, AMD EPYC 9755, AMD EPYC 9R45, Intel Xeon, Intel Xeon 6975P-C).", "search of the defect's forms with the learned potential PET-MAD, 6 runs (244 to 246 atoms): 180 to 716 s each on 16 vCPUs (AMD EPYC, Intel Xeon).", "r²SCAN single point with a search for lower states in our DFT code, 9 runs (244 to 246 atoms): 119 to 675 s each on 16 vCPUs (AMD EPYC, Intel Xeon).", "r²SCAN rough single points on the proposed forms in our DFT code, 14 runs (244 to 246 atoms): 35 to 341 s each on 16 vCPUs (AMD EPYC, Intel Xeon, Intel Xeon 6975P-C).", "relaxations with a learned potential, and not DFT, 11 runs (244 to 246 atoms): 7 to 19 s each on one shared H100.", "HSE06 relaxation in our DFT code, 4 runs (244 to 246 atoms): 498 to 1,485 s each on 16 vCPUs (AMD EPYC, Intel Xeon).", "HSE06 single point with a search for lower states in our DFT code, 5 runs (244 to 246 atoms): 33 to 57 s each on one H200.", "HSE06 relaxation in our DFT code, 5 runs (244 to 246 atoms): 20 to 59 s each on one H200.", "HISS single point with a search for lower states in our DFT code, 3 runs (244 to 245 atoms): 56 to 69 s each on one H200.", "TASK single point with a search for lower states in our DFT code, 3 runs (244 to 245 atoms): 170 to 261 s each on 16 vCPUs (AMD EPYC).", "HSE06 single point with a search for lower states in our DFT code, 2 runs (246 atoms): 37 to 39 s each on one H100.", "HISS single point with a search for lower states in our DFT code (246 atoms): 1,128 s on 32 vCPUs (AMD EPYC).", "HSE06 relaxation in our DFT code, 2 runs (246 atoms): 22 to 42 s each on one H100."]}